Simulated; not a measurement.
{"formula": "KNa5Se3", "space_group": "Cmcm", "property": "refractive index and optical absorption", "method": {"name": "r²SCAN+rVV10 by independent particles, moved to HSE06's gap, without excitons, local fields, phonons or spin–orbit coupling", "program": "dft", "known_error": "In our tests on 54 crystals with direct gaps over 1.2 eV, it missed the refractive index measured below the gap by 3% on average, while Abbe numbers were about a quarter too high, and absorption near the edge was often only half the measured."}, "notes": ["The onsets share the error of HSE06's gap. In our tests on 150 semiconductors to which it gave 1 to 4 eV, HSE06 missed the measured gap by 0.3 eV on average, and was up to about 1 eV too narrow in ionic ones.", "The remaining notes are on the crystal's structure and ground state.", "The gap in r²SCAN+rVV10 is typically 20 to 30% too narrow, by our tests."], "caution": "Some of these results are doubtful; see the notes after them.", "structure": {"cell": {"a": 4.68, "b": 15.774, "c": 12.983}, "sites": [["K", "4c", 0, 0.1386, 0.25], ["Na", "4a", 0, 0, 0], ["Na", "8f", 0, 0.1948, 0.5684], ["Na", "8f", 0, 0.4563, 0.1381], ["Se", "4c", 0, 0.918, 0.25], ["Se", "8f", 0, 0.3743, 0.5547]], "relaxed_in": "r²SCAN+rVV10", "starting_structure": "a calculated one from the Alexandria database"}, "values": {"refractive_index_at_long_wavelengths": 1.94, "electronic_permittivity": 3.75, "refractive_index_at_589_nm": 2.04, "refractive_index_at_589_nm_by_polarisation": {"along a": 2.04, "along b": 2.05, "along c": 2.05}, "birefringence_at_long_wavelengths": 0.008, "birefringence_at_589_nm": 0.012, "abbe_number": 10, "onset_of_direct_absorption_at_1_per_μm_eV": 2.91, "onset_above_band_gap_eV": 0.05, "onset_of_direct_absorption_at_10_per_μm_eV": 3.77, "direct_absorption_at_589_nm_per_μm": 0, "efficiency_of_an_ideal_solar_cell_0.5_μm_thick_by_direct_absorption_percent": 5.5}, "ground_state": {"method": "r²SCAN+rVV10", "program": "dft", "energy_above_hull_meV_per_atom": 56, "magnetic_order": "none"}, "notes_on_the_results": {"notes": ["Every transition is moved up by 0.38 eV, which makes the least direct gap 2.89 eV, as in HSE06. The band gap in HSE06 is 2.86 eV, and without phonons nothing is absorbed between the two.", "The transition across r²SCAN+rVV10's least direct gap, at Γ, is allowed: its Kane energy 2|p|²/m is 6.98 eV, as a mean over polarisations (6.9 along a, 7.2 along b and 6.8 along c). That is summed over the 3 transitions within about 0.03 eV of the lowest.", "The polarisations' onsets lie close together: their spread, from where one reaches 1 per μm to where all do, is 0.02 eV.", "Up to 10 eV, the mean ε₂, smoothed by 0.1 eV, has peaks of 6.3 at 5.4 eV and 5.5 at 7.9 eV.", "Sunlight (AM1.5G) offers 2.7 mA/cm² above the band gap of 2.86 eV, of which a film 500 nm thick on a mirror, with no reflection at its front, absorbs 2.4. With only the radiative loss of a perfect absorber with that gap, a film's efficiency would be 5.5%.", "Spin–orbit coupling, which is left out, narrows the band gap by 0.08 eV, and may move the onsets by as much."]}, "run_times": {"this_property": ["HSE06 single point with band energies (18 atoms, 24 k-points, bands at 3 k-points): 27 s on 32 vCPUs (Intel Xeon).", "r²SCAN+rVV10 single point with independent-particle optics (18 atoms, 48 k-points, 24-point k-mesh for the optics, 188 bands, k·p interpolation between the k-points): 2.0 min on 4 vCPUs (Intel Xeon).", "r²SCAN+rVV10 single point with independent-particle optics (18 atoms, 48 k-points, 1 k-point for the optics, 38 empty bands): 1.8 min on 4 vCPUs (Intel Xeon).", "Together these used 30 vCPU-minutes."]}}